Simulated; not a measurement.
{"formula": "Mn2Te2Se", "space_group": "R-3m", "property": "magnetic moments under pressure", "method": {"name": "r²SCAN+rVV10, from cells of slightly less and more volume with the shape and atoms relaxed, at 0 K", "program": "dft", "known_error": "In our tests of r²SCAN on three strongly magnetic metals, the net moment's fall with pressure was within 12% of the measured one in two of them, but three times too small in YFe₂, and in 29 crystals whose d ln m/d ln V was 1 or more, another meta-GGA found no magnetic order in half, and typically differed by a factor of two in the rest."}, "notes": ["Its molecules, chains or layers are only weakly bound to one another, so the modulus, and any slope per GPa, is rough.", "The values leave out spin–orbit coupling.", "The remaining notes are on the crystal's structure and ground state.", "Without a U, r²SCAN+rVV10 can turn an insulating sulfide or selenide with moments into a metal, as r²SCAN did GaV₄S₈ in our tests, though most such metals had no gap in HSE06 either.", "r²SCAN+rVV10 can give a metal moments that are too large, or that the real one lacks, and can choose the wrong order.", "r²SCAN's large moments on Mn made several metals' volumes over 5% too large in our tests."], "caution": "The crystal's structure or ground state is in some doubt; see the notes after the results.", "values": {"log_moment_slope_with_log_volume": 0.17, "hydrostatic_bulk_modulus_GPa": 31.2}, "structure": {"cell": {"a": 3.803, "c": 29.04}, "sites": [["Mn", "6c", 0, 0, 0.3881], ["Te", "6c", 0, 0, 0.2237], ["Se", "3a", 0, 0, 0]], "relaxed_in": "r²SCAN+rVV10", "starting_structure": "a calculated one from the Alexandria database"}, "ground_state": {"method": "r²SCAN+rVV10", "program": "dft", "energy_above_hull_meV_per_atom": 63, "magnetic_order": "ferromagnetic"}, "notes_on_the_results": {"notes": ["With 2% less and more volume (steps of 0.02 in ln V), and the shape and atoms relaxed, in the same magnetic order, the pressure changes by +0.69 and −0.56 GPa, which is a bulk modulus of 31.2 GPa. Each 1% of volume changes a by 0.14% and c by 0.73%.", "The integral of the spin density's size, which is 1.85 μB per atom, changes by −0.35% when squeezed and by +0.35% when stretched, so d ln m/d ln V is 0.17. The net moment doesn't change.", "The remaining notes are on the crystal's structure and ground state.", "The Mn ions lie on a symmetry axis and, by a rough count from the net moment, may have their d level partly filled, and no run started from a Jahn–Teller distortion that alternates from ion to ion. So r²SCAN+rVV10 could have missed a gap that needs such a distortion, or an order of the orbitals or charges."]}, "run_times": {"this_property": ["r²SCAN+rVV10 relaxation in a fixed cell, 7 runs (5 atoms, 784 k-points, spin-polarised): from 7 s (1 step) to 22 s (4 steps) on 16 vCPUs, summing to 89 s."]}}